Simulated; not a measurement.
{"formula": "BeSeO3·H2O", "space_group": "P2_12_12_1", "property": "point defect", "of": {"defect": "Cu on Be's site"}, "method": {"name": "r²SCAN supercell at one k-point, searched from several starting structures in PBEsol, corrected for its size, and set against HSE06's band edges", "program": "VASP 6.6.1, with our DFT code for the band edges and the permittivity, and pydefect 0.10.1 for the correction", "known_error": "Twenty-nine levels of Ti to Cu, nearly all in tetrahedral semiconductors, were 0.2 eV from measured ones on average, but both in gaps of over 3.5 eV were 0.8 too high; formation energies were 0.5 eV off for Schottky and Frenkel pairs, nearly all in halides, and a like calculation of neutral oxygen vacancies was 0.8 eV off."}, "notes": ["Charges from +1 to −3 were calculated, in a supercell of 128 atoms whose images lie 11.2 Å apart. There, at one mean-value k-point, away from Γ, VASP relaxed 19 defect structures with PBEsol, and then, with r²SCAN, the best at each charge that the defect held. A relaxation stops, often at its first step in the second functional, once it is predicted to gain under 4 meV more in the first or 8 meV in the second, and that gain is counted. One that runs out of steps may have up to 50 meV left. The size correction (after Kumagai and Oba) uses a static permittivity of 4.4 to 6.1 by axis.", "The remaining notes are on the crystal's structure and ground state.", "The gap in r²SCAN is typically 20 to 30% too narrow, by our tests."], "caution": "Some of these results are doubtful; see the notes after them.", "structure": {"cell": {"a": 5.593, "b": 7.524, "c": 7.819}, "sites": [["Be", "4a", 0.114, 0.2383, 0.2323], ["H", "4a", 0.1325, 0.5918, 0.5588], ["H", "4a", 0.2269, 0.5381, 0.1845], ["Se", "4a", 0.2077, 0.0842, 0.5764], ["O", "4a", 0.091, 0.0874, 0.0836], ["O", "4a", 0.1614, 0.767, 0.2117], ["O", "4a", 0.21, 0.8302, 0.8841], ["O", "4a", 0.2336, 0.4152, 0.142]], "relaxed_in": "r²SCAN", "starting_structure": "a calculated one from the Materials Project"}, "values": {"host_band_gap_eV": 6.58, "stable_charges": [1, 0, -1, -2, -3], "transition_levels": [{"charges": "+1/0", "above_valence_band_eV": 1.03, "below_conduction_band_eV": 5.55}, {"charges": "0/-1", "above_valence_band_eV": 3.52, "below_conduction_band_eV": 3.06}, {"charges": "-1/-2", "above_valence_band_eV": 5.06, "below_conduction_band_eV": 1.52}, {"charges": "-2/-3", "above_valence_band_eV": 6.45, "below_conduction_band_eV": 0.13}], "formation_energy_with_fermi_level_at_valence_band_top_eV": {"+1": -0.15, "0": 0.88, "-1": 4.39, "-2": 9.45, "-3": null}, "formation_energy_with_fermi_level_in_mid_gap_eV": 0.88, "growth_for_these_energies": {"favours_the_defect": "most", "chemical_potentials_from_elements_at_0_K_eV": {"Cu": -0.65, "Be": -5.11}, "in_equilibrium_with": ["solid CuSeO₃ from the Materials Project", "solid CuSeO₃·2H₂O from the Materials Project"]}, "unpaired_electrons": {"+1": 2, "0": 1, "-1": 0, "-2": 1, "-3": 0}, "capture_of_a_carrier": {"charge_before": -1, "captures": "hole", "zero_phonon_line_eV": 3.52, "relaxation_energy_eV": 1.13, "mean_phonon_energy_meV": 80, "huang_rhys_factor": null, "classical_barrier_to_nonradiative_capture_eV": null, "emission_peak_if_radiative_eV": 2.38, "emission_width_at_300_K_eV": 0.74}}, "ground_state": {"method": "r²SCAN", "program": "our DFT code", "energy_above_hull_meV_per_atom": 0, "magnetic_order": "none"}, "notes_on_the_results": {"notes": ["Aligned by the mean electrostatic potential, HSE06's valence-band top lies 0.70 eV below r²SCAN's, and its conduction-band bottom 0.45 eV above r²SCAN's, whose gap is 5.43 eV with the supercell's settings. Unless it is said below, a deep level stays put while those edges move, so its depth changes by that edge's shift.", "At a charge of −1, it has 4 O at 1.91 to 2.18 Å, where Be had 4 O at 1.62 to 1.65 Å, and lies 0.4 Å off the site. At a charge of −2, with one unpaired electron and 74% of the atoms' spin on one Cu and one Se, it has 3 O at 1.85 to 2.13 Å, where Be had 4 O at 1.62 to 1.65 Å (of which 1 O is now 2.26 Å away), and lies 0.7 Å off the site, and one O atom has moved 1.1 Å off its site. At a charge of 0, with one unpaired electron and 73% of the atoms' spin on one Cu, it has 4 O at 1.87 to 2.08 Å, where Be had 4 O at 1.62 to 1.65 Å, and lies 0.5 Å off the site. At a charge of +1, with two unpaired electrons and 49% of the atoms' spin on one Cu, it has 4 O at 1.86 to 1.92 Å, where Be had 4 O at 1.62 to 1.65 Å, and lies 0.5 Å off the site. At a charge of −3, it has 4 O at 1.92 to 2.18 Å, where Be had 4 O at 1.62 to 1.65 Å, and lies 0.5 Å off the site, and one O atom has moved 1.1 Å off its site.", "At a charge of −1 the defect can capture a hole from the valence-band top, which frees 3.52 eV. The atoms then move, by 7.3 amu^½ Å in mass-weighted distance, and give 1.13 eV to phonons, so the emission peaks at 2.38 eV. Of that relaxation, 0.31 eV is the correction for the cell's size, mostly for the ions' polarisation beyond it. The motion and its forces are only those within the cell. By the forces that set off that motion, the phonons' mean energy is 80 meV. That makes the band 0.71 eV wide at half its height in the cold, and 0.74 eV at 300 K. The classical barrier to capture and the Huang–Rhys factor are too sensitive to the small forces that were left on the initial structure to be given. Any error in HSE06's gap passes into these energies. Stiff modes rule the phonons' mean energy, and far softer ones the atoms' motion, so a Huang–Rhys factor made from that energy couldn't be trusted. This isn't the light of a transition within Cu's own d or f shells, which wasn't calculated. The hole is taken from its band's edge, though by this method it first traps itself in this crystal, by 0.72 eV, which would lower the zero-phonon line by as much. In our tests in GaN, this method's emission peaks were 0.15 to 0.9 eV too low.", "Where Cu has a partly filled d or f shell, its levels are less sure, since r²SCAN misplaces such a shell. That near the conduction-band bottom, and at so high a charge, (−2/−3) may not lie in the gap at all, given the error of the correction for the cell's size.", "Where this defect's charge is −2 or −3, an atom has left its site, or a carrier lies some way off, so the defect has no clear centre. The size correction's point charge is then put at whichever of several places, among the defect's parts, makes the correction largest. One point charge describes so extended a defect only roughly, so those energies and their levels are less sure.", "H₂ and O₂ are taken as no richer than at 1000 K and 1 bar, and all else is at 0 K. With the Fermi level less than 0.15 eV above the valence-band top, or near enough to the conduction-band bottom, its energy is below zero, so it would form until it had pushed the Fermi level back. The supercell's shape and volume were held, and the strain around this Cu reaches its images, so the formation energies may be too high or too low.", "The size correction reaches 2.3 eV, so the energy at a charge of −3 is less sure. The level (−2/−3) lies inside r²SCAN's own conduction band, and would leave the gap if it moved with that edge to HSE06's. By this method, the last electron at a charge of −2 and −3 is bound hardly more deeply, if at all, than one that traps itself in the perfect crystal, which gains 1.43 eV with its self-interaction avoided. So it may belong or pass to the host, and those charges may not be stable. Each charge's spin was chosen at a k-point that splits degenerate levels, and in PBEsol unless another came close there, so a higher one may be the true one. Only the nearest neighbours are listed, so longer bonds may be left out. HSE06 often makes so wide a gap too narrow, by a few tenths of an eV or, in the widest, by over 2 eV, so levels may lie further from one edge or both than is given, and one just inside the true gap may be missed. The edges' error also passes into the formation energies of charged states, and of those with a shallow or localised carrier.", "At one or more charges, the potentials at the distant atoms, on which the correction for the supercell's size is aligned, disagree among themselves. So that correction is unusually uncertain there, and the values that it's likeliest to spoil aren't given."]}, "run_times": {"this_property": ["Our DFT code, r²SCAN single point (32 atoms, 36 k-points): 30 s on 4 vCPUs (Intel Xeon).", "Our DFT code, HSE06 single point with band energies (32 atoms, 16 k-points, bands at 1 k-point): 62 s on 16 vCPUs (AMD EPYC).", "Our DFT code, r²SCAN single point with band energies (32 atoms, 54 k-points, bands at 4 k-points): 25 s on 4 vCPUs (AMD EPYC).", "Our DFT code, r²SCAN DFPT Γ-point phonons, permittivity and Born charges with their ground state (32 atoms, 36 k-points, further k-points of its own for the field's response): 80 s on 16 vCPUs (AMD EPYC).", "pydefect, finite-size charge corrections, 22 runs: 2 to 3 s each on 4 vCPUs (AMD EPYC), summing to 59 s.", "Its runs, timed or not, include those on the perfect crystal, and any on an element, but not those behind its hull of competing phases."]}}